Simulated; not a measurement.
{"formula": "C9H5ClN2O2", "space_group": "P-1", "property": "refractive index and optical absorption", "method": {"name": "r²SCAN+rVV10 by independent particles, moved to HSE06's gap, without excitons, local fields, phonons or spin–orbit coupling", "program": "dft", "known_error": "In our tests on three crystals of molecules or rare-gas atoms the refractive index was 6 to 9% too high, partly because their relaxed cells are denser than the measured ones."}, "notes": ["Local fields, which are strong in a molecule or a molecular ion, would lower the index most along its bonds, and can halve the birefringence, though they hardly changed a carbonate's.", "The onsets rest on HSE06's gap, which is too narrow in such crystals, and leave out excitons, which lower a real edge and so take back much of that error, or reverse it. In our two tests, that gap lay 0.3 and 0.4 eV above the measured edge of absorption.", "Coordinates of k are in the reciprocal axes of the conventional cell.", "The remaining notes are on the crystal's structure and ground state.", "In a crystal of molecules, the gap in r²SCAN+rVV10 was typically 35 to 45% narrower than by G₀W₀ in our tests."], "structure": {"cell": {"a": 6.562, "b": 6.68, "c": 9.586, "alpha": 82.83, "beta": 75.97, "gamma": 71.61}, "sites": [["C", "2i", 0.0263, 0.1745, 0.2924], ["C", "2i", 0.0364, 0.7035, 0.1322], ["C", "2i", 0.0396, 0.7448, 0.9824], ["C", "2i", 0.1166, 0.6275, 0.3398], ["C", "2i", 0.1482, 0.2866, 0.7651], ["C", "2i", 0.1684, 0.2177, 0.052], ["C", "2i", 0.1828, 0.7885, 0.7315], ["C", "2i", 0.2186, 0.7483, 0.8709], ["C", "2i", 0.3675, 0.2289, 0.7994], ["H", "2i", 0.0574, 0.1442, 0.4005], ["H", "2i", 0.2252, 0.5766, 0.414], ["H", "2i", 0.3809, 0.7198, 0.8922], ["H", "2i", 0.4719, 0.0721, 0.7649], ["H", "2i", 0.4541, 0.3436, 0.75], ["O", "2i", 0.21, 0.6485, 0.1979], ["O", "2i", 0.3502, 0.2303, 0.9532], ["N", "2i", 0.0954, 0.3353, 0.6321], ["N", "2i", 0.1988, 0.1785, 0.1849], ["Cl", "2i", 0.4016, 0.7874, 0.5873]], "relaxed_in": "r²SCAN+rVV10", "starting_structure": "a measured one from the Crystallography Open Database"}, "values": {"refractive_index_at_long_wavelengths": 1.9, "electronic_permittivity": 3.6, "refractive_index_at_589_nm": 1.99, "refractive_index_at_589_nm_by_polarisation": {"at 10° from b": 1.57, "at 11° from a": 1.98, "nearly perpendicular to the ab plane": 2.35}, "birefringence_at_long_wavelengths": 0.632, "birefringence_at_589_nm": 0.784, "abbe_number": 11, "onset_of_direct_absorption_at_1_per_μm_eV": 3.41, "onset_above_band_gap_eV": 0.01, "onset_of_direct_absorption_at_10_per_μm_eV": 3.41, "direct_absorption_at_589_nm_per_μm": 0, "efficiency_of_an_ideal_solar_cell_0.5_μm_thick_by_direct_absorption_percent": 1.7}, "ground_state": {"method": "r²SCAN+rVV10", "program": "dft", "energy_above_hull_meV_per_atom": 359, "magnetic_order": "none"}, "notes_on_the_results": {"notes": ["Every transition is moved up by 0.74 eV, which makes the least direct gap 3.41 eV, as in HSE06. That is also its band gap, to within 0.02 eV.", "The transition across r²SCAN+rVV10's least direct gap, at a point near k = (−0.31, 0.33, 0.42), is weak: its Kane energy 2|p|²/m is 0.44 eV, as a mean over polarisations. The first transition at that point whose mean Kane energy is 1 eV or more lies 2.17 eV higher. But absorption is strong just above that gap, so the transition across the least direct gap doesn't describe the edge.", "Some polarisation reaches 1 per μm at 3.41 eV, and at 4.64 eV all of them do, a spread of 1.23 eV. The first polarisation lies at 7° from c and the last at 41° from b, 37° apart. In between, the strongest absorption falls back to 0.01 per μm, at 4.17 eV.", "Up to 10 eV, the mean ε₂, smoothed by 0.1 eV, has 6 peaks, of which the lowest in energy and the most prominent are 4.4 at 3.8 eV, 2.4 at 4.7 eV, 2.3 at 5.6 eV and 3.2 at 6.4 eV.", "The remaining notes are on the crystal's structure and ground state.", "Its volume ends 7% smaller than in the measured structure from which it began. The calculation leaves out thermal and zero-point expansion."]}, "run_times": {"this_property": ["HSE06 single point with band energies (38 atoms, 32 k-points, bands at 6 k-points): 27 s on 32 vCPUs (AMD EPYC).", "r²SCAN+rVV10 single point with independent-particle optics (38 atoms, 60 k-points, 163 bands, k·p interpolation between the k-points): 32 s on 16 vCPUs (AMD EPYC).", "r²SCAN+rVV10 single point with independent-particle optics (38 atoms, 60 k-points, 1 k-point for the optics, 54 empty bands): 26 s on 16 vCPUs (AMD EPYC).", "Together these used 30 vCPU-minutes."]}}